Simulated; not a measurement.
{"formula": "Li2TeO3", "space_group": "C2/c", "property": "quasiparticle band gap", "method": {"name": "G₀W₀ from r²SCAN, without phonons or spin–orbit coupling, but for the values that name the coupling", "program": "dft", "known_error": "In our tests on 25 oxides such as SnO₂, CaO and LaAlO₃, G₀W₀ from r²SCAN missed 12 measured band gaps by 0.4 eV on average, either way, and lay 0.3 above 13 edges of absorption."}, "notes": ["For the gap with spin–orbit coupling, each band edge is moved as the coupling moves it in r²SCAN.", "Excitons absorb light below this gap: by some tens of meV in a covalent semiconductor, by up to several tenths of an eV in an oxide, and by 1 to 4 eV where molecular ions or separate groups, such as NO₂⁻ or VO₄³⁻, hold them.", "The DFT code gives the quasiparticle levels, and our own scripts extrapolate them in plane waves and k-points and interpolate them onto a denser mesh of k-points.", "Coordinates of k are in the reciprocal axes of the conventional cell."], "structure": {"cell": {"a": 4.993, "b": 9.501, "c": 13.363, "beta": 95.75}, "sites": [["Li", "8f", 0.2081, 0.2536, 0.3196], ["Li", "8f", 0.2087, 0.0616, 0.8168], ["Te", "8f", 0.2428, 0.4032, 0.9137], ["O", "8f", 0.1321, 0.4054, 0.6076], ["O", "8f", 0.1789, 0.053, 0.6687], ["O", "8f", 0.1824, 0.2449, 0.1712]], "relaxed_in": "r²SCAN+rVV10", "starting_structure": "a calculated one from the Materials Project"}, "values": {"band_gap_eV": 6.01, "gap_type": "indirect", "valence_top_at": "Γ", "conduction_bottom_at": "zone-boundary point k = (0.5, 0.5, −0.5)", "least_direct_gap_eV": 6.23, "least_direct_gap_at": "near k = (0.41, 0.35, 0.35)", "numerical_error_eV": 0.07, "quasiparticle_weight_at_valence_top": 0.78, "quasiparticle_weight_at_conduction_bottom": 0.82, "gap_between_the_same_states_in_r²SCAN_eV": 3.92, "gap_between_the_same_states_with_bare_exchange_eV": 12.0, "band_gap_with_spin_orbit_eV": 6.0, "least_direct_gap_with_spin_orbit_eV": 6.22}, "ground_state": {"method": "r²SCAN+rVV10", "program": "dft", "energy_above_hull_meV_per_atom": 0, "band_gap_eV": 3.9, "band_gap_with_spin_orbit_eV": 3.89, "magnetic_order": "none"}, "notes_on_the_results": {"notes": ["G₀W₀ starts from r²SCAN without rVV10, whose gap on this structure is 3.92 eV.", "On 24 k-points, with the screening and the empty bands cut off at 100 eV, G₀W₀'s gap is an unconverged 5.68 eV. Extrapolating the mesh, from 12 and 24 points, changes that by −0.01 eV. Extrapolating the basis, by runs with harder PAW files and cutoffs of up to 260 eV on a coarser mesh, and by a remainder that is fitted to higher cutoffs in small cells, changes it by +0.34 eV. The numerical error is about ±0.07 eV, mostly from the basis.", "Spin–orbit coupling changes r²SCAN's gap by under 0.02 eV."]}, "run_times": {"this_property": ["G₀W₀@r²SCAN quasiparticle energies with their ground state, 3 runs (24 atoms): from 19 s (12 k-points, 796 bands, 100 eV screening cutoff) to 55 s (4 k-points, 1,598 bands, 165 eV screening cutoff) on 16 vCPUs (Intel Xeon), summing to 1.9 min.", "G₀W₀@r²SCAN quasiparticle energies with their ground state, 2 runs (24 atoms, 4 k-points): 35 s (796 bands, 100 eV screening cutoff) and 65 s (851 bands, 105 eV screening cutoff) on 4 vCPUs (Intel Xeon).", "G₀W₀@r²SCAN quasiparticle energies with their ground state (24 atoms, 4 k-points, 3,083 bands, 260 eV screening cutoff): 2.0 min on 60 vCPUs (Intel Xeon).", "r²SCAN+rVV10 single point with band energies (24 atoms, 30 k-points, bands at 9 k-points): 10 s on 16 vCPUs (Intel Xeon).", "r²SCAN+rVV10 single point with band energies (24 atoms, 30 k-points, bands at 2 k-points): 12 s on 4 vCPUs (Intel Xeon).", "r²SCAN single point (24 atoms, 30 k-points): 11 s on 4 vCPUs (AMD EPYC).", "r²SCAN single point (24 atoms, 147 k-points): 10 s on 16 vCPUs (AMD EPYC).", "r²SCAN single point with band energies, 2 runs (24 atoms, 30 k-points): 7 s (bands at 50 k-points) and 13 s (bands at 80 k-points) on 16 vCPUs (AMD EPYC).", "r²SCAN single point with band energies (24 atoms, 30 k-points, bands at 15 k-points): 12 s on 4 vCPUs (AMD EPYC).", "r²SCAN+SOC single point with band energies (24 atoms, 30 k-points, with a search for the band edges over many further k-points): 24 s on 16 vCPUs (AMD EPYC).", "r²SCAN single point with band energies (24 atoms, 30 k-points, bands at 2 k-points): 50 s on 4 vCPUs (Intel Xeon).", "Together these used 3.0 vCPU-hours."]}}